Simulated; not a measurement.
{"formula": "Sn2Se3S", "space_group": "Pm", "property": "band gap under pressure", "method": {"name": "r²SCAN+rVV10, from cells of slightly less and more volume with the shape and atoms relaxed, at 0 K", "program": "dft", "known_error": "In our tests of r²SCAN on nine mostly stiff crystals without moments, the gap's dE/d ln V was on average 1.0 eV from the measured one and its dE/dP 7 meV per GPa, though a soft crystal's error per GPa can be many times that."}, "notes": ["Its molecules, chains or layers are only weakly bound to one another, so the modulus, and any slope per GPa, is rough.", "The slopes leave out spin–orbit coupling, which can change them."], "caution": "Some of these results are doubtful; see the notes after them.", "values": {"gap_slope_with_pressure_meV_per_GPa": -31.8, "gap_slope_with_log_volume_eV": 0.78, "least_direct_gap_slope_with_log_volume_eV": 0.76, "hydrostatic_bulk_modulus_GPa": 24.6}, "structure": {"cell": {"a": 6.179, "b": 3.786, "c": 6.551, "beta": 89.97}, "sites": [["Sn", "1a", 0, 0, 0], ["Sn", "1b", 0.0035, 0.5, 0.4957], ["Se", "1a", 0.2595, 0, 0.3298], ["Se", "1a", 0.7449, 0, 0.6635], ["Se", "1b", 0.2568, 0.5, 0.8321], ["S", "1b", 0.7692, 0.5, 0.1662]], "relaxed_in": "r²SCAN+rVV10", "starting_structure": "a calculated one from the Open Quantum Materials Database"}, "ground_state": {"method": "r²SCAN+rVV10", "program": "dft", "energy_above_hull_meV_per_atom": 6, "band_gap_eV": 0.98, "band_gap_with_spin_orbit_eV": 0.95, "magnetic_order": "none"}, "notes_on_the_results": {"notes": ["With 2% less and more volume (steps of 0.02 in ln V), and the shape and atoms relaxed, the pressure changes by +0.55 and −0.43 GPa, which is a bulk modulus of 24.6 GPa. Each 1% of volume changes a by 0.81%, b by 0.10% and c by 0.09%, and the angles too.", "The r²SCAN+rVV10 gap changes by −15 meV when squeezed and by +16 meV when stretched, so dE/d ln V is 0.78 eV and dE/dP is −31.8 meV per GPa.", "The least direct gap changes by −15 meV when squeezed and by +16 meV when stretched, so its dE/d ln V is 0.76 eV and its dE/dP is −31.0 meV per GPa.", "A slope of under 1 eV in the volume is within the method's error, so even its sign is unsure.", "The remaining notes are on the crystal's structure and ground state.", "At its size, the gap in r²SCAN+rVV10 is typically 20 to 40% too narrow, by our tests, and can be under half the real one."]}, "run_times": {"this_property": ["r²SCAN+rVV10 relaxation in a fixed cell, 7 runs (6 atoms, 224 k-points): from 6 s (1 step) to 22 s (5 steps) on 16 vCPUs (AMD EPYC), summing to 1.7 min.", "r²SCAN+rVV10 single point with band energies, 3 runs (6 atoms, bands at 48 k-points): from 15 s to 16 s (both of those: 60 k-points) on 4 vCPUs (AMD EPYC), summing to 46 s.", "Together these used 31 vCPU-minutes."]}}